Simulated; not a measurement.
{"material": "amorphous SiO₂/largely crystalline HfO₂ with an oxide layer of 75% P and 25% La", "family": "dipole layers between amorphous silica and largely crystalline hafnia", "design": {"dopant": "La", "codopant": "P", "share": 75}, "added_cations_1e14_per_cm2": {"La": 1.81, "P": 5.44}, "method": "Learned potentials made this structure. NEP89 quenched the two films, and PET-MAD relaxed them, and then, with every mass set to 25 u, melted the middle of the stack at 5000 K, held it at 3200 K for 4.5 ps, cooled it to 1400 K in 9 ps and then to 100 K, and relaxed it. r²SCAN at 500 eV (PAW, Γ point, dipole correction) then relaxed it for up to 12 steps, towards 0.12 eV/Å. Atoms tagged 0 stayed where the potentials put them, and those tagged 2 moved as one body. The undoped stacks' and crystalline oxides' values were calculated beforehand in the DFT code, with the same PAW files. A threshold shift is the vacuum step of a blank, which is the same stack with a layer of HfO₂, less this stack's. In trials with P alone, no chain of bonds joined the silica to the hafnia in 3 of 16 cells. The shift of such a cell is that of two separate faces with the oxide between them, and not of a bonded gate stack.", "check_against_measurements": "This method missed its check: for six elements, differences between mean shifts were 0.32 V off, where 0.25 was allowed and predicting no change gives 0.44. That supports a large change's direction, and not its size. The other quantities are unchecked. No measured shift was compared for P.", "limits": "There is no silicon channel, gate metal or fixed charge, and the layer was put at the interface by hand. The potentials have no explicit long-range electrostatics. PET-MAD's energies favour large dipoles more than r²SCAN's do, so it probably exaggerates differences between layers. The slab's free faces can set its gap. The melt's height is fixed by an assumed volume for each oxide, which the added thickness mostly repeats.", "note": "This is one small glass. Its step scatters from glass to glass by 0.6 to 1.2 V, depending on the layer, so only the mean of many is a prediction. A state's shares are as the DFT code divides it among the atoms, and another division would give other shares.", "zero_of_the_shifts": "The blank only adds HfO₂ to HfO₂, which should shift nothing, yet its vacuum step lies 0.26 ± 0.05 V from that of the stack with no layer, for an unknown cause. So the zero of these shifts is unsure by about that much, and those from the blank were mostly more negative than the measured ones.", "threshold_shift_of_all_cells_V": {"mean": -0.51, "standard_error": 0.103, "cells": 127, "mean_from_the_stack_with_no_layer": -0.246}, "r2SCAN": {"vacuum_step_hafnia_less_silica_eV": -1.436, "slab_gap_eV": 3.694, "highest_filled_state_shares": {"O": 0.94, "Si": 0.0, "Hf": 0.01, "P": 0.04, "La": 0.0}, "lowest_empty_state_shares": {"O": 0.41, "Si": 0.0, "Hf": 0.59, "P": 0.0, "La": 0.0}, "threshold_shift_V": 0.688, "largest_force_left_eV_per_angstrom": 0.105, "dopants": {"La": {"effective_coordination_number": 4.43, "oxygen_bond_angstrom": 2.346, "share_of_its_oxygens_on_Si": 0.33, "share_of_its_oxygens_on_Hf": 0.22}, "P": {"effective_coordination_number": 3.88, "oxygen_bond_angstrom": 1.539, "share_of_its_oxygens_on_Si": 0.09, "share_of_its_oxygens_on_Hf": 0.59}}, "Si_O_Si_bridges": 45, "oxygens_on_one_Si": 5, "O_O_bonds": 0}, "structure_from_the_learned_potentials": {"cell_angstrom": [10.5, 10.5, 30.0], "elements": "O Si Si O Si Si O O O O O O O O Si Si O Si O O Si O Si O O O O O O O O O Si Si Si Si O Si O O O O O O O O O Si Si Si O O Si O Si Si Si O O Si O Si O O O O O O O O Si O O O O Hf O Hf Hf O O Hf O O Hf O O O O O O O O O Hf O O O O Hf Hf O Hf Hf Hf O O Hf O Hf O O Hf Hf Hf O Hf O Hf Hf O Hf O O O O O O O O O O O O Hf O O Hf O O Hf Hf O O O O P P La O O O O O O P La P O O P O O P O O O O O O", "tags": "00111101010010011110101010000111100000111001111110000100010111100000100121211221211121122222111212121221122221222221121211111112212111122221121211111111111111111111111111", "positions_angstrom": [[3.792, 8.636, 7.681], [7.759, 6.128, 5.948], [9.835, 1.102, 9.532], [4.671, 0.225, 12.745], [0.281, 8.625, 9.037], [3.114, 8.933, 10.478], [2.529, 9.743, 5.752], [4.084, 4.852, 9.856], [0.84, 8.974, 7.555], [9.788, 7.317, 9.108], [9.82, 1.981, 8.083], [0.315, 0.647, 6.063], [1.642, 8.397, 9.957], [5.934, 2.507, 5.657], [5.158, 8.145, 8.422], [5.537, 1.252, 11.859], [7.941, 3.72, 11.803], [3.173, 1.194, 9.073], [4.7, 2.676, 11.661], [5.305, 6.587, 8.04], [0.418, 1.172, 12.342], [7.894, 6.068, 7.559], [3.65, 3.589, 10.782], [7.062, 10.428, 5.612], [6.503, 3.212, 9.619], [6.581, 5.103, 5.5], [7.075, 1.338, 7.81], [5.059, 8.904, 5.374], [7.426, 7.683, 5.539], [4.585, 8.321, 9.948], [3.183, 8.698, 12.078], [5.955, 0.751, 10.363], [7.334, 4.393, 10.439], [0.003, 4.905, 6.087], [1.467, 10.311, 6.836], [2.9, 5.617, 5.881], [6.392, 8.9, 7.68], [5.436, 4.038, 5.965], [2.704, 4.217, 11.994], [5.606, 8.226, 13.155], [8.547, 1.561, 10.417], [0.161, 3.307, 5.934], [8.515, 2.015, 5.761], [6.596, 5.718, 10.905], [7.497, 2.298, 17.426], [0.519, 1.275, 10.711], [2.82, 2.595, 9.818], [8.25, 2.153, 11.944], [6.096, 1.716, 9.046], [7.073, 1.446, 6.191], [10.377, 5.223, 7.686], [4.625, 1.343, 8.389], [3.629, 8.592, 6.045], [8.712, 4.837, 9.664], [6.535, 8.962, 6.04], [9.963, 1.967, 6.463], [4.356, 5.309, 8.305], [1.704, 1.985, 12.948], [9.2, 5.596, 5.366], [2.161, 3.464, 13.292], [3.148, 0.024, 10.179], [4.338, 9.168, 13.136], [9.885, 9.975, 9.351], [1.372, 5.433, 5.413], [4.016, 4.548, 5.294], [2.956, 5.472, 7.506], [5.168, 4.098, 7.58], [2.117, 0.875, 7.91], [9.582, 1.932, 12.824], [3.246, 7.139, 5.473], [9.157, 5.873, 8.538], [6.966, 1.433, 12.585], [4.343, 7.425, 24.706], [9.879, 5.424, 16.206], [0.846, 10.239, 24.661], [6.058, 10.256, 20.511], [5.989, 9.112, 18.73], [0.845, 3.62, 23.171], [4.346, 8.871, 23.184], [9.063, 8.522, 13.242], [6.097, 5.034, 22.69], [9.493, 5.276, 20.546], [3.244, 4.569, 18.505], [0.825, 0.996, 20.885], [4.344, 3.619, 23.174], [9.341, 1.282, 19.417], [9.696, 9.225, 18.405], [6.097, 10.284, 22.7], [0.844, 4.985, 24.646], [7.842, 10.239, 24.661], [7.847, 4.986, 24.646], [2.595, 5.033, 22.69], [9.524, 3.864, 19.114], [9.724, 6.621, 19.127], [2.85, 0.58, 20.656], [7.842, 2.181, 24.702], [2.36, 9.677, 19.512], [7.842, 7.426, 24.705], [4.658, 1.069, 19.714], [6.094, 6.281, 24.276], [4.357, 2.87, 18.53], [4.343, 2.179, 24.704], [0.845, 8.873, 23.187], [7.798, 2.692, 19.398], [2.698, 4.703, 20.498], [2.595, 2.504, 22.889], [9.595, 7.758, 22.895], [7.845, 8.872, 23.185], [9.593, 10.285, 22.705], [2.663, 7.906, 20.429], [6.094, 7.758, 22.893], [2.594, 10.286, 22.702], [9.594, 6.28, 24.276], [9.593, 1.038, 24.285], [2.594, 6.281, 24.276], [0.76, 8.716, 21.136], [9.894, 10.053, 20.398], [0.845, 2.181, 24.701], [5.906, 5.31, 20.581], [6.094, 1.034, 24.283], [1.235, 0.964, 15.701], [0.335, 9.745, 16.697], [1.042, 0.781, 18.042], [1.052, 3.038, 17.335], [7.992, 9.175, 20.687], [7.876, 3.975, 21.072], [4.156, 6.316, 20.786], [9.594, 2.506, 22.891], [4.349, 10.237, 24.658], [7.11, 1.334, 20.607], [4.346, 4.985, 24.647], [4.294, 9.244, 21.139], [7.647, 6.425, 20.48], [0.756, 3.913, 20.998], [8.159, 7.678, 18.878], [9.595, 5.033, 22.689], [6.093, 2.506, 22.89], [7.843, 3.62, 23.172], [2.595, 7.759, 22.894], [1.572, 6.294, 20.076], [0.484, 2.443, 19.445], [2.594, 1.036, 24.284], [4.433, 3.783, 21.107], [0.845, 7.425, 24.705], [8.167, 7.117, 16.91], [4.838, 8.357, 16.649], [3.372, 8.327, 15.919], [8.406, 5.804, 16.123], [7.331, 6.932, 12.744], [7.504, 4.71, 16.843], [6.023, 6.74, 18.46], [5.353, 3.304, 16.75], [9.42, 10.175, 15.219], [2.307, 9.02, 16.764], [7.913, 5.965, 14.702], [6.85, 3.247, 16.367], [1.622, 5.322, 16.742], [5.117, 7.938, 18.178], [0.536, 8.503, 14.937], [3.632, 9.171, 14.646], [10.031, 9.308, 14.079], [2.062, 4.115, 14.675], [3.05, 6.884, 15.665], [1.728, 1.686, 16.945], [3.23, 1.806, 17.073], [6.064, 3.842, 19.192], [0.387, 10.196, 13.038], [2.557, 2.483, 19.735], [7.164, 3.008, 14.959], [3.721, 7.704, 18.666]]}, "structure_after_r2SCAN": {"cell_angstrom": [10.5, 10.5, 30.0], "elements": "O Si Si O Si Si O O O O O O O O Si Si O Si O O Si O Si O O O O O O O O O Si Si Si Si O Si O O O O O O O O O Si Si Si O O Si O Si Si Si O O Si O Si O O O O O O O O Si O O O O Hf O Hf Hf O O Hf O O Hf O O O O O O O O O Hf O O O O Hf Hf O Hf Hf Hf O O Hf O Hf O O Hf Hf Hf O Hf O Hf Hf O Hf O O O O O O O O O O O O Hf O O Hf O O Hf Hf O O O O P P La O O O O O O P La P O O P O O P O O O O O O", "tags": "00111101010010011110101010000111100000111001111110000100010111100000100121211221211121122222111212121221122221222221121211111112212111122221121211111111111111111111111111", "positions_angstrom": [[3.792, 8.636, 7.681], [7.759, 6.128, 5.948], [9.832, 1.117, 9.519], [4.616, 0.311, 12.654], [0.276, 8.63, 9.035], [3.1, 8.939, 10.44], [2.529, 9.743, 5.752], [4.112, 4.897, 9.848], [0.84, 8.974, 7.555], [9.77, 7.328, 9.1], [9.82, 1.981, 8.083], [0.315, 0.647, 6.063], [1.638, 8.375, 9.934], [5.934, 2.507, 5.657], [5.158, 8.145, 8.422], [5.559, 1.301, 11.822], [7.924, 3.713, 11.76], [3.17, 1.21, 9.069], [4.759, 2.74, 11.618], [5.305, 6.587, 8.04], [0.484, 1.262, 12.226], [7.894, 6.068, 7.559], [3.685, 3.63, 10.756], [7.062, 10.428, 5.612], [6.52, 3.223, 9.568], [6.581, 5.103, 5.5], [7.075, 1.338, 7.81], [5.059, 8.904, 5.374], [7.426, 7.683, 5.539], [4.591, 8.349, 9.935], [3.182, 8.703, 12.03], [5.973, 0.764, 10.34], [7.357, 4.386, 10.394], [0.003, 4.905, 6.087], [1.467, 10.311, 6.836], [2.9, 5.617, 5.881], [6.392, 8.9, 7.68], [5.436, 4.038, 5.965], [2.764, 4.315, 11.936], [5.68, 8.369, 12.981], [8.55, 1.544, 10.418], [0.161, 3.307, 5.934], [8.515, 2.015, 5.761], [6.624, 5.738, 10.778], [7.824, 2.369, 17.025], [0.558, 1.384, 10.6], [2.859, 2.626, 9.799], [8.265, 2.158, 11.946], [6.094, 1.729, 9.03], [7.073, 1.446, 6.191], [10.377, 5.223, 7.686], [4.625, 1.343, 8.389], [3.629, 8.592, 6.045], [8.758, 4.812, 9.653], [6.535, 8.962, 6.04], [9.963, 1.967, 6.463], [4.356, 5.309, 8.305], [1.736, 2.113, 12.824], [9.2, 5.596, 5.366], [2.226, 3.558, 13.224], [3.121, 0.028, 10.155], [4.368, 9.242, 13.003], [9.895, 9.981, 9.366], [1.372, 5.433, 5.413], [4.016, 4.548, 5.294], [2.956, 5.472, 7.506], [5.168, 4.098, 7.58], [2.117, 0.875, 7.91], [9.632, 1.946, 12.768], [3.246, 7.139, 5.473], [9.157, 5.873, 8.538], [6.981, 1.411, 12.565], [4.669, 7.482, 24.3], [10.106, 5.518, 15.826], [1.172, 10.297, 24.255], [6.383, 10.303, 20.113], [6.32, 9.134, 18.337], [1.171, 3.677, 22.765], [4.672, 8.928, 22.778], [9.203, 8.603, 12.977], [6.424, 5.092, 22.284], [9.815, 5.318, 20.138], [3.587, 4.592, 18.12], [1.158, 1.04, 20.521], [4.671, 3.676, 22.768], [9.67, 1.335, 19.044], [9.972, 9.271, 18.082], [6.423, 10.342, 22.294], [1.17, 5.042, 24.24], [8.169, 10.296, 24.255], [8.173, 5.043, 24.24], [2.922, 5.09, 22.284], [9.86, 3.914, 18.713], [10.037, 6.636, 18.68], [3.185, 0.629, 20.266], [8.169, 2.238, 24.296], [2.683, 9.716, 19.152], [8.169, 7.483, 24.299], [4.99, 1.101, 19.294], [6.42, 6.338, 23.87], [4.684, 2.898, 18.11], [4.669, 2.236, 24.298], [1.171, 8.93, 22.781], [8.129, 2.744, 18.991], [3.04, 4.741, 20.097], [2.922, 2.562, 22.483], [9.921, 7.816, 22.489], [8.171, 8.929, 22.779], [9.92, 10.342, 22.299], [2.963, 7.942, 20.061], [6.42, 7.815, 22.487], [2.92, 10.343, 22.296], [9.92, 6.337, 23.87], [9.919, 1.095, 23.879], [2.921, 6.338, 23.87], [1.062, 8.745, 20.739], [10.2, 10.128, 20.049], [1.171, 2.238, 24.295], [6.229, 5.354, 20.171], [6.42, 1.091, 23.877], [1.502, 0.974, 15.379], [0.577, 9.786, 16.39], [1.369, 0.806, 17.716], [1.345, 3.06, 17.013], [8.297, 9.212, 20.336], [8.205, 4.023, 20.665], [4.473, 6.351, 20.431], [9.92, 2.563, 22.485], [4.675, 10.294, 24.252], [7.44, 1.373, 20.189], [4.672, 5.042, 24.241], [4.624, 9.288, 20.742], [7.986, 6.466, 20.098], [1.085, 3.981, 20.606], [8.469, 7.728, 18.517], [9.922, 5.09, 22.283], [6.419, 2.563, 22.484], [8.17, 3.678, 22.766], [2.922, 7.816, 22.488], [1.925, 6.321, 19.548], [0.813, 2.485, 19.081], [2.921, 1.093, 23.878], [4.77, 3.82, 20.7], [1.171, 7.483, 24.299], [8.416, 7.219, 16.543], [5.071, 8.365, 16.317], [3.556, 8.274, 15.693], [8.64, 5.903, 15.756], [7.392, 7.091, 12.486], [7.759, 4.806, 16.499], [6.324, 6.755, 18.111], [5.671, 3.335, 16.335], [9.616, 10.211, 14.976], [2.442, 8.85, 16.572], [8.123, 6.059, 14.347], [7.174, 3.334, 15.984], [1.774, 5.466, 16.622], [5.432, 7.96, 17.824], [0.707, 8.515, 14.643], [3.698, 9.237, 14.508], [10.194, 9.341, 13.822], [2.194, 4.179, 14.614], [3.314, 6.831, 15.387], [2.018, 1.716, 16.601], [3.518, 1.834, 16.688], [6.388, 3.876, 18.796], [0.54, 10.246, 12.806], [2.889, 2.53, 19.362], [7.541, 3.138, 14.585], [4.051, 7.737, 18.346]]}, "run_times": ["melt and quench of 2 cells with the learned potential PET-MAD, 64 runs (170 atoms): 2,454 to 5,757 s each on 4 vCPUs (AMD EPYC, Intel Xeon).", "r²SCAN relaxation, 128 runs (170 atoms): 108 to 1,222 s each on 16 vCPUs (AMD EPYC, Intel Xeon).", "HSE06 single point, 4 runs (170 atoms): 408 to 921 s each on 16 vCPUs (AMD EPYC, Intel Xeon)."]}